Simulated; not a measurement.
{"formula": "TlDyTe2", "space_group": "R-3m", "property": "surface energy and band edges", "of": {"face": "(1 0 -1 4)", "termination": "Te, with TlDy at 0.15 Å beneath it as cut"}, "method": {"name": "r²SCAN+rVV10 on a slab, with HSE06 for the band edges that are marked so", "program": "our DFT code", "known_error": "In our tests on ten faces, ionisation energies were on average 0.4 eV off in HSE06 and 0.8 in r²SCAN, and up to 1.1 and 1.7 too low (MgO), and seven faces' affinities 0.3 and 0.4 eV off on average, and up to 0.9 and 1.2; the surface energy is untested."}, "notes": ["The cut breaks 4.8 Dy–Te (3.08 Å) and 4.8 Tl–Te (3.43 Å) bonds per nm², for the two new faces together.", "The band edges leave out the 4f levels of Dy, which may really lie in the gap and set the ionisation energy or the affinity.", "The slab is bare and stoichiometric. A learned potential (PET-OMat) chose its cut and starting positions, from which r²SCAN+rVV10 relaxed it, with its middle held. A reconstruction may have been missed.", "The remaining notes are on the crystal's structure and ground state.", "Dy is calculated as trivalent, with its 4f electrons held in the core, so their moment and levels are left out. Its PAW file is pslibrary's, regenerated with an added f projector that was set by agreement with VASP.", "Without spin–orbit coupling, a narrow gap in r²SCAN+rVV10 of a compound of Sb, Te, Hg or Tl can be too wide as well as too narrow.", "With spin–orbit coupling a gap in r²SCAN+rVV10 is usually too narrow, so it needn't be nearer the real one than the gap without.", "The ground state's values with spin–orbit coupling are our DFT code's without it, plus the changes that VASP finds in r²SCAN, since our DFT code can't add it with our PAW files that hold 4f electrons in the core."], "caution": "The crystal's structure or ground state is in some doubt; see the notes after the results.", "structure": {"cell": {"a": 4.399, "c": 24.271}, "sites": [["Tl", "3a", 0, 0, 0], ["Dy", "3b", 0, 0, 0.5], ["Te", "6c", 0, 0, 0.2384]], "relaxed_in": "r²SCAN+rVV10", "starting_structure": "a calculated one from the Materials Project", "slab": {"atoms": 28, "thickness_A": 22.6, "surface_cell": {"a": 4.4, "b": 9.55, "gamma": 90.0}}}, "values": {"surface_energy_J_per_m2": 0.43, "ionisation_energy_eV": 4.04, "electron_affinity_eV": 3.31, "ionisation_energy_hse06_eV": 4.06, "electron_affinity_hse06_eV": 3.11, "gap_at_face_eV": 0.73, "tensile_surface_stress_averaged_over_directions_N_per_m": 0.3, "outer_atoms_move_out_from_slab_middle_A": {"Te": 0.03}}, "ground_state": {"method": "r²SCAN+rVV10", "program": "our DFT code", "energy_above_hull_meV_per_atom": 0, "magnetic_order_without_4f_moments": "none"}, "notes_on_the_results": {"notes": ["The values leave out spin–orbit coupling, which takes the crystal's gap from 0.73 to 0.61 eV, and can move both band edges.", "The remaining notes are on the crystal's structure and ground state.", "The ground state's band edges weren't searched for again with spin–orbit coupling, so its gap with that may be too wide."]}, "run_times": {"this_property": ["The learned potential PET-OMat, first guess at the structure, which DFT may not use (4 atoms): 8 s on 4 vCPUs (AMD EPYC).", "The learned potential PET-OMat, screening and relaxations of candidate slabs, 3 runs (at most 128 atoms): from 19 s (1 face) to 1.7 min (13 faces) on 16 vCPUs, summing to 2.3 min.", "Our DFT code, r²SCAN+rVV10 relaxation in a fixed cell, 6 runs (18 k-points, cell with vacuum): from 20 s (24 atoms, 4 steps) to 64 s (28 atoms, 5 steps) on 16 vCPUs, summing to 3.0 min.", "Our DFT code, r²SCAN+rVV10 single point, 6 runs (cell with vacuum): from 13 s (16 atoms, 28 k-points) to 22 s (24 atoms, 28 k-points) on 16 vCPUs, summing to 1.7 min.", "Our DFT code, r²SCAN+rVV10 single point, 6 runs: from 13 s (4 atoms, 231 k-points) to 35 s (20 atoms, 8 k-points, cell with vacuum) on 4 vCPUs (Intel Xeon), summing to 2.5 min.", "Our DFT code, r²SCAN+rVV10 single point with band energies, 3 runs (cell with vacuum): from 29 s (24 atoms, 28 k-points, bands at 26 k-points) to 39 s (28 atoms, 21 k-points, bands at 21 k-points) on 16 vCPUs (AMD EPYC), summing to 1.8 min.", "Our DFT code, r²SCAN+rVV10 single point with band energies, 2 runs (4 atoms, bands at 1 k-point): 6 s (108 k-points) and 8 s (196 k-points) on 4 vCPUs (Intel Xeon).", "Our DFT code, HSE06 single point with band energies (4 atoms, 108 k-points, bands at 2 k-points): 35 s on 16 vCPUs (Intel Xeon).", "Our DFT code, HSE06 single point, 3 runs (cell with vacuum): from 6.9 min (16 atoms, 12 k-points) to 21 min (20 atoms, 8 k-points) on 16 vCPUs (AMD EPYC), summing to 39 min.", "Together these used 13 vCPU-hours.", "These runs were for 3 cuts of its faces together."]}}